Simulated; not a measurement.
{"formula": "Ta5Zn", "space_group": "Cmmm", "property": "electric field gradients and quadrupole couplings", "method": {"name": "r²SCAN", "program": "dft", "known_error": "In our tests on 74 crystals, 83 quadrupole couplings of various elements lay typically 10% from the measured ones, and within 25% four times in five, though small ones can be far off."}, "notes": ["The gradients are for atoms at rest. Vzz is the tensor's principal value of largest size. A coupling is the size of eQVzz/h, for the isotope's tabulated quadrupole moment Q (Stone, IAEA, INDC(NDS)-0833, 2021). A site's number counts its element's sites in the structure's order.", "Spin–orbit coupling is left out, which can move the gradients at and beside Ta. In our tests it moved some heavy elements' by next to nothing, and Bi's in Bi₂Se₃ by over half."], "caution": "Some of these results are doubtful; see the notes after them.", "values": {"sites": {"Ta1": {"Vzz_1e21_V_per_m2": -18.6, "asymmetry": 0.59, "isotope": "181Ta", "quadrupole_coupling_size_MHz": 1427, "highest_NQR_line_MHz": 295}, "Ta2": {"Vzz_1e21_V_per_m2": -6.34, "asymmetry": 0.46, "isotope": "181Ta", "quadrupole_coupling_size_MHz": 486, "highest_NQR_line_MHz": 102}, "Ta3": {"Vzz_1e21_V_per_m2": -4.93, "asymmetry": 0.8, "isotope": "181Ta", "quadrupole_coupling_size_MHz": 378, "highest_NQR_line_MHz": 75.4}, "Zn": {"Vzz_1e21_V_per_m2": -0.65, "asymmetry": 0.79, "Vzz_axis": "along a", "isotope": "67Zn", "quadrupole_coupling_size_MHz": 1.91, "highest_NQR_line_MHz": 0.524}}}, "structure": {"cell": {"a": 3.465, "b": 13.432, "c": 4.477}, "sites": [["Ta", "2a", 0, 0, 0], ["Ta", "4i", 0, 0.3354, 0], ["Ta", "4j", 0, 0.1628, 0.5], ["Zn", "2c", 0.5, 0, 0.5]], "relaxed_in": "r²SCAN", "starting_structure": "a calculated one from the Alexandria database"}, "ground_state": {"method": "r²SCAN", "program": "dft", "energy_above_hull_meV_per_atom": 90, "magnetic_order": "none"}, "notes_on_the_results": {"notes": ["At Ta1, Ta2 and Ta3, a coarser mesh of k-points may change the gradient by up to a quarter, or by 0.04 × 10²¹ V/m² where it is small.", "Where the asymmetry is near 1, Vzz's sign and axis say little.", "The remaining notes are on the crystal's structure and ground state.", "Another structure of this formula, one from Alexandria in space group P4/mmm, lies 35 meV per atom below the crystal."]}, "run_times": {"this_property": ["r²SCAN single point with electric field gradients (6 atoms, 3,840 k-points): 13 s on 16 vCPUs (AMD EPYC).", "r²SCAN single point with electric field gradients (6 atoms, 1,728 k-points): 33 s on 4 vCPUs (Intel Xeon).", "Together these used 5.7 vCPU-minutes."]}}